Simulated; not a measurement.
{"formula": "Ca2Ag5Zn2", "space_group": "P4/mmm", "property": "relaxed structure and formation energy", "method": {"name": "r²SCAN", "program": "dft", "known_error": "On alloys and other crystals with few anions or none in our tests, it missed measured formation enthalpies by 0.05 eV per atom and volumes by 1.5% on average. Its competing phases and elements may have used any of our builds. Put on one zero, their energies agreed within 0.13 meV per atom in nine of ten, but about one magnetic run in fifty ended in another state."}, "notes": ["A learned potential took the relaxation's first steps, and DFT finished it. No distortion of lower symmetry was looked for, except any that an order of spins or orbitals brings, so the crystal may be unstable against one.", "The hull is built from a list of measured and predicted phases of these elements, in the same method. Most of those were relaxed by a learned potential and then loosely by DFT, which in a few left the potential's cell as it was.", "In our tests the cohesive energies of 22 transition metals missed by 0.4 eV per atom on average, and a compound carries its elements' errors in proportion.", "The states at the Fermi level are averaged over about 0.1 eV.", "A label such as Ca1 counts that element's sites, in the structure's order.", "The formation energy is relative to fcc Ca, fcc Ag and hcp Zn.", "Our list of phases has no other structure of this formula, so none was compared."], "values": {"formation_energy_eV_per_atom": -0.182, "energy_above_hull_meV_per_atom": 59, "cohesive_energy_eV_per_atom": 2.57, "band_gap_eV": 0.0, "states_at_fermi_level_per_eV_per_atom": 0.36, "unenhanced_sommerfeld_coefficient_mJ_per_K2_per_mol_of_atoms": 0.86, "density_g_per_cm3": 6.87, "volume_Å3_per_atom": 20.14, "magnetic_order": "none", "dimensions_of_bonding": 3, "is_polar": false, "nearest_neighbours_Å": {"Zn–Zn": 2.44, "Ag–Zn": 2.61, "Ag–Ag": 3.06, "Ca–Ag": 3.06, "Ca–Zn": 3.29}, "neighbours": {"Ca1": "12 Ag at 3.06 Å [cuboctahedron]", "Ca2": "8 Zn at 3.29 Å and 8 Ag at 3.45 Å", "Ag1": "8 Ag at 3.06 Å and 4 Ca at 3.06 Å [cuboctahedron]", "Ag2": "2 Zn at 2.61 Å (112° apart), 4 Ca (2 at 3.06 and 2 at 3.45 Å) and 6 Ag at 3.06 Å [cuboctahedron]", "Zn": "1 Zn at 2.44 Å, 4 Ag at 2.61 Å and 4 Ca at 3.29 Å"}, "lowest_mixture_of_other_formulas": [{"formula": "CaAg2Zn3", "space_group": "P6/mmm", "share_of_atoms": 0.444, "formation_energy_eV_per_atom": -0.238, "structure_is_from": "Alexandria"}, {"formula": "Ca2Ag7", "space_group": "Cmcm", "share_of_atoms": 0.333, "formation_energy_eV_per_atom": -0.218, "structure_is_from": "the Materials Project"}, {"formula": "CaAg2", "space_group": "Imma", "share_of_atoms": 0.222, "formation_energy_eV_per_atom": -0.28, "structure_is_from": "the Materials Project"}], "energy_above_that_mixture_meV_per_atom": 59}, "structure": {"cell": {"a": 4.326, "c": 9.689}, "sites": [["Ca", "1a", 0, 0, 0], ["Ca", "1b", 0, 0, 0.5], ["Ag", "1c", 0.5, 0.5, 0], ["Ag", "4i", 0, 0.5, 0.2228], ["Zn", "2h", 0.5, 0.5, 0.3739]], "relaxed_in": "r²SCAN", "before_relaxation": {"source": "a calculated one from the Alexandria database", "space_group": "P4/mmm", "cell": {"a": 4.401, "c": 9.699}, "sites": [["Ca", "1a", 0, 0, 0], ["Ca", "1b", 0, 0, 0.5], ["Ag", "1c", 0.5, 0.5, 0], ["Ag", "4i", 0, 0.5, 0.223], ["Zn", "2h", 0.5, 0.5, 0.3733]]}}, "notes_on_the_results": {"notes": ["No lower state came from starting with parallel spins."]}, "run_times": {"relaxation_and_ground_state": ["The learned potential PET-MAD, first guess at the structure, which DFT may not use (9 atoms): 14 s on 4 vCPUs (AMD EPYC).", "r²SCAN single point, 5 runs (9 atoms): from 8 s (192 k-points, light settings) to 18 s (64 k-points, spin-polarised) on 4 vCPUs (AMD EPYC), summing to 63 s.", "r²SCAN relaxation (9 atoms, 216 k-points, 5 steps): 19 s on 4 vCPUs (AMD EPYC).", "r²SCAN single point with band energies (9 atoms, 256 k-points, bands at 126 k-points): 15 s on 16 vCPUs (AMD EPYC).", "Together these used 10 vCPU-minutes."]}}